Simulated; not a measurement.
{"material": "amorphous AlN", "defect": "interstitial C", "method": "These results are calculated by density functional theory, in the hybrid HSE06 unless a key names another functional. The film is modelled by 6 periodic cells, with no surface, which were chosen from 12 for a low energy and a wide gap. First the learned potential PET-MAD-S 1.6 quenched them from the melt at about 100 K/ps, with springs to keep hot anions from pairing. r²SCAN then aged each by keeping whichever of over 100 local disturbances lowered it, and r²SCAN+rVV10 relaxed it to zero stress. Plain r²SCAN then relaxed its atoms once more. Each site is a random hollow of a cell. The film only relaxes about the defect, and isn't melted or annealed with it, so an impurity that was there during growth may be bonded otherwise. The search can move the defect by a bond or more, and to another place at each charge. Our plane-wave PAW DFT code relaxed each charge at fixed volume and spin, first in r²SCAN (500 eV) from distorted starts and from the neighbouring charges' structures, and then in HSE06 (450 eV) from the best of those, at the k-point (¼, ¼, ¼), with Γ too for the band edges. Spin–orbit coupling and zero-point motion are left out. Charged cells have Kumagai and Oba's correction, and vertical levels that of Gake et al., both in our own code, with the film's dielectric constants from perturbation theory in r²SCAN, at Γ in one to three of its cells.", "known_error": "In our tests, mostly on vacancies, H and main-group guests in oxides and nitrides, a site's thermodynamic level in HSE06 moved by 0.05 eV in VASP at the same structures (root mean square), by 0.2 in a cell four times as large, and by 0.2 with 60% more starts, which moved a mean of six sites by 0.1. Most hardly moved, and a few by 1 eV or more. Those starts moved HSE06's vertical levels by 0.4 eV, and formation energies in both HSE06 and r²SCAN by 0.2, apart from two sites in Si₃N₄. Where we compared them, HSE06's gaps of such cells lay from about 1.5 eV under measured ones (SiO₂ and AlN) to about 1 over (Nb₂O₅), so whether a level near an edge is in a real film's gap isn't settled.", "check_against_measurements": "We found no measured level of an identified defect in an amorphous nitride. In HSE06, eleven vertical levels in amorphous oxides were 0.9 eV from measured absorption, photoemission and detrapping energies (root mean square), which misses our bar of 0.6, though an absorption also has the attraction that these leave out. The error in a change was 1.2 eV, against 2.1 for predicting none. HSE06's thermodynamic levels in two silicate glasses failed against redox potentials in melts: under 80% of pairs were in order, and changes were worse than predicting none. A melt compensates each charge and these cells don't, and the errors follow the defect's charge, by about 1 eV for each unit.", "definitions": "A level is the Fermi level at which two relaxed charges are equal in energy, whatever barrier lies between them. A vertical level keeps the atoms of its first charge, and has no attraction between electron and hole. Each method's edges are its own highest filled and lowest empty levels of the same cell with nothing added. They can be tail states, and they and the film's own traps can lie on the miscoordinated atoms that a fast quench leaves. U is the level at which a charge gains an electron less that at which it loses one. It is given only at sites where every carrier is on or beside the defect, and the spin on the C changes in both steps with no bond between anions made or broken, so its mean needn't be the difference of the mean levels. A carrier counts as spread if under about half of it lies in a sphere of 15 atoms' volume. So small a cell can't hold a shallow, hydrogen-like state. A state with no unpaired electron is spin-restricted. Each method has its own state of each charge, which is the lowest that it found, except that one with a spread carrier has to be 0.7 eV lower to count, and one with a carrier trapped elsewhere 0.5 eV. Charges that weren't tried can be lower, as the film itself can trap further carriers. A bond is any contact within 0.45 Å of the covalent radii's sum that no third atom bridges at over 80°. Formation energies have the Fermi level at the method's own valence edge, and exchange atoms with graphite. They leave out what the glass itself gained, where undoing the defect shows a gain. If the C held all the change, its formal valence would be the charge. An atom's spin or share is that in its Voronoi cell.", "charges_tried": ["+3", "+2", "+1", "0", "−1", "−2", "−3"], "charges_left_out_as_too_large_for_the_cell": ["+4", "−4"], "site": "2 of 6", "place_angstrom": [8.38, 8.83, 3.48], "the_host_cells_atoms_by_number_of_bonds_in_r2scan": {"Al": {"4": 53, "5": 1}, "N": {"3": 3, "4": 47, "5": 4}}, "structure_before_relaxing_made_from_the_r2scan_host": {"lattice_angstrom": [[10.742, 0.172, 0.075], [0.171, 10.471, 0.019], [0.075, 0.019, 10.5]], "positions_angstrom": {"Al1": [9.69, 9.72, 7.01], "Al2": [7.96, 9.55, 8.85], "Al3": [1.44, 8.72, 1.85], "Al4": [10.16, 3.33, 4.6], "Al5": [1.28, 1.57, 2.38], "Al6": [2.78, 4.2, 3.59], "Al7": [6.83, 9.28, 5.99], "Al8": [10.4, 0.65, 5.07], "Al9": [3.72, 4.51, 6.25], "Al10": [6.94, 7.58, 0.32], "Al11": [4.84, 2.05, 5.24], "Al12": [8.0, 5.12, 9.97], "Al13": [9.15, 7.67, 5.15], "Al14": [3.3, 7.26, 6.69], "Al15": [6.4, 3.87, 7.47], "Al16": [8.23, 5.8, 2.76], "Al17": [6.17, 9.57, 2.76], "Al18": [10.28, 2.61, 10.4], "Al19": [5.05, 0.64, 0.09], "Al20": [1.23, 2.84, 7.43], "Al21": [0.98, 8.17, 5.29], "Al22": [10.29, 7.04, 7.98], "Al23": [7.89, 0.33, 0.85], "Al24": [9.66, 4.16, 7.92], "Al25": [7.35, 6.65, 7.87], "Al26": [6.03, 6.6, 5.17], "Al27": [0.75, 3.98, 2.06], "Al28": [9.0, 8.18, 1.91], "Al29": [2.38, 1.64, 5.2], "Al30": [8.74, 3.0, 1.98], "Al31": [2.7, 0.1, 10.37], "Al32": [10.61, 9.78, 9.91], "Al33": [7.98, 2.14, 9.49], "Al34": [5.94, 2.25, 2.35], "Al35": [1.61, 10.34, 7.5], "Al36": [5.25, 5.43, 2.08], "Al37": [3.67, 3.27, 0.72], "Al38": [10.5, 6.81, 0.25], "Al39": [5.08, 8.67, 8.66], "Al40": [6.81, 4.18, 4.36], "Al41": [0.39, 6.34, 3.15], "Al42": [6.09, 0.75, 7.74], "Al43": [3.8, 10.45, 2.84], "Al44": [4.26, 8.19, 0.99], "Al45": [1.86, 4.78, 9.13], "Al46": [0.87, 5.23, 5.67], "Al47": [8.82, 1.64, 6.78], "Al48": [7.56, 1.15, 4.05], "Al49": [3.49, 7.35, 3.75], "Al50": [4.03, 9.53, 5.79], "Al51": [2.53, 5.95, 1.22], "Al52": [3.65, 2.29, 8.17], "Al53": [4.74, 5.85, 9.6], "Al54": [2.29, 7.85, 9.4], "N55": [0.79, 4.61, 3.87], "N56": [3.53, 5.72, 2.81], "N57": [0.39, 3.41, 9.02], "N58": [9.34, 7.14, 3.39], "N59": [7.48, 7.48, 6.11], "N60": [5.32, 9.75, 7.14], "N61": [4.55, 7.74, 5.32], "N62": [1.57, 7.81, 3.53], "N63": [0.93, 6.51, 9.1], "N64": [2.83, 3.93, 7.79], "N65": [2.39, 3.09, 2.1], "N66": [3.68, 1.76, 9.99], "N67": [10.7, 3.88, 6.39], "N68": [8.13, 2.98, 7.82], "N69": [7.93, 10.48, 7.16], "N70": [1.64, 9.71, 9.27], "N71": [3.88, 7.24, 8.48], "N72": [10.51, 8.65, 0.97], "N73": [5.34, 3.69, 1.46], "N74": [2.52, 7.71, 0.72], "N75": [2.37, 1.4, 7.1], "N76": [3.26, 4.91, 10.36], "N77": [5.11, 0.66, 1.93], "N78": [10.51, 0.79, 7.04], "N79": [9.68, 8.77, 8.57], "N80": [5.3, 2.29, 7.2], "N81": [2.29, 8.91, 6.43], "N82": [6.5, 5.85, 3.45], "N83": [7.02, 9.94, 4.32], "N84": [5.84, 4.86, 5.97], "N85": [10.11, 9.33, 5.25], "N86": [6.37, 5.2, 8.84], "N87": [0.86, 1.57, 4.19], "N88": [4.47, 8.69, 2.73], "N89": [8.46, 3.47, 0.13], "N90": [6.22, 2.47, 4.19], "N91": [2.58, 5.88, 5.79], "N92": [8.96, 5.8, 8.41], "N93": [6.87, 8.1, 9.02], "N94": [9.37, 0.86, 10.11], "N95": [3.4, 3.2, 4.99], "N96": [10.62, 6.93, 6.13], "N97": [10.56, 2.64, 1.69], "N98": [3.75, 0.51, 4.64], "N99": [8.46, 6.46, 0.81], "N100": [8.97, 1.82, 4.99], "N101": [5.36, 6.72, 0.66], "N102": [0.66, 5.66, 1.41], "N103": [6.74, 0.72, 9.64], "N104": [7.73, 1.5, 2.19], "N105": [7.48, 9.09, 1.38], "N106": [2.2, 10.48, 1.74], "N107": [8.65, 4.13, 3.47], "N108": [4.48, 9.54, 10.19], "C109": [8.38, 8.83, 3.48]}}, "gap_in_hse06_ev": 3.49, "gap_in_r2scan_ev": 2.74, "levels": [{"charges": "+3/+2", "above_valence_edge_in_hse06_ev": -0.05, "below_conduction_edge_in_hse06_ev": 3.54, "above_valence_edge_in_r2scan_ev": -0.56, "notes_on_hse06": ["Here it lies below the valence edge, so charge +3 is at best metastable."]}, {"charges": "+2/+1", "above_valence_edge_in_hse06_ev": 1.56, "below_conduction_edge_in_hse06_ev": 1.93, "above_valence_edge_in_r2scan_ev": 0.93}, {"charges": "+1/0", "above_valence_edge_in_hse06_ev": 2.07, "below_conduction_edge_in_hse06_ev": 1.42, "above_valence_edge_in_r2scan_ev": 1.41}, {"charges": "0/−1", "above_valence_edge_in_hse06_ev": 2.39, "below_conduction_edge_in_hse06_ev": 1.1, "above_valence_edge_in_r2scan_ev": 1.71}, {"charges": "−1/−2", "above_valence_edge_in_hse06_ev": 2.07, "below_conduction_edge_in_hse06_ev": 1.42, "above_valence_edge_in_r2scan_ev": 1.51, "notes_on_hse06": ["Here neither charge is the lowest anywhere in the gap."]}, {"charges": "−2/−3", "above_valence_edge_in_hse06_ev": 2.18, "below_conduction_edge_in_hse06_ev": 1.31, "above_valence_edge_in_r2scan_ev": 1.43}, {"charges": "0/−2", "above_valence_edge_in_hse06_ev": 2.23, "below_conduction_edge_in_hse06_ev": 1.26, "above_valence_edge_in_r2scan_ev": 1.61}, {"charges": "0/−3", "above_valence_edge_in_hse06_ev": 2.21, "below_conduction_edge_in_hse06_ev": 1.28, "above_valence_edge_in_r2scan_ev": 1.55}], "vertical_levels": [{"from_charge": "+3", "to_charge": "+2", "above_valence_edge_in_hse06_ev": 1.2, "below_conduction_edge_in_hse06_ev": 2.29}, {"from_charge": "+2", "to_charge": "+1", "above_valence_edge_in_hse06_ev": 2.61, "below_conduction_edge_in_hse06_ev": 0.88}, {"from_charge": "+1", "to_charge": "+2", "above_valence_edge_in_hse06_ev": 0.52, "below_conduction_edge_in_hse06_ev": 2.97}, {"from_charge": "+1", "to_charge": "0", "above_valence_edge_in_hse06_ev": 3.48, "below_conduction_edge_in_hse06_ev": 0.01}, {"from_charge": "0", "to_charge": "+1", "above_valence_edge_in_hse06_ev": 0.2, "below_conduction_edge_in_hse06_ev": 3.29}, {"from_charge": "0", "to_charge": "−1", "above_valence_edge_in_hse06_ev": 3.96, "below_conduction_edge_in_hse06_ev": -0.47, "notes_on_hse06": ["Here it lies within the conduction band."]}, {"from_charge": "−1", "to_charge": "0", "above_valence_edge_in_hse06_ev": 1.3, "below_conduction_edge_in_hse06_ev": 2.19}, {"from_charge": "−1", "to_charge": "−2", "above_valence_edge_in_hse06_ev": 4.27, "below_conduction_edge_in_hse06_ev": -0.79, "notes_on_hse06": ["Here it lies within the conduction band."]}, {"from_charge": "−3", "to_charge": "−2", "above_valence_edge_in_hse06_ev": 0.91, "below_conduction_edge_in_hse06_ev": 2.58}], "u_by_charge_in_hse06_ev": {"+2": 1.62, "+1": 0.5, "0": 0.32, "−1": -0.32, "−2": 0.11}, "states_in_hse06": [{"charge": "+3", "unpaired_electrons": 1, "carriers": "on or beside the defect", "formation_energy_in_r2scan_ev": 1.31, "correction_included_in_hse06_ev": 1.79, "bonds_of_the_added_C": "N at 1.28, N at 1.33, Al at 2.28 Å", "atoms_with_most_spin": [{"atom": "N85", "spin": 0.4, "from_the_added_atom_angstrom": 1.3, "bonds": "C at 1.28, Al at 1.97, Al at 2.04 Å"}, {"atom": "C109", "spin": 0.28}], "unpaired_electrons_tried_in_either_method": [1], "starts": {"HSE06": 1, "r²SCAN": 20}, "largest_force_ev_per_angstrom": 0.016, "relaxed_positions_of_atoms_that_moved_over_0.15_angstrom": {"Al1": [9.7, 9.36, 7.1], "Al6": [2.89, 4.12, 3.42], "Al7": [6.74, 9.12, 6.17], "Al8": [10.35, 0.66, 4.85], "Al13": [8.95, 7.44, 5.19], "Al14": [3.43, 7.33, 6.8], "Al21": [1.33, 7.73, 5.48], "Al22": [10.23, 7.06, 8.14], "Al28": [9.2, 8.51, 2.28], "Al46": [1.34, 4.66, 5.58], "Al47": [8.85, 1.43, 6.78], "Al48": [7.56, 1.4, 4.01], "N59": [7.36, 7.35, 6.15], "N69": [7.94, 10.32, 7.15], "N78": [10.49, 0.36, 6.7], "N79": [9.61, 8.74, 8.82], "N85": [9.48, 9.86, 3.78], "N91": [2.41, 6.07, 5.93], "N95": [3.21, 3.33, 5.06], "N96": [10.36, 7.75, 6.32], "C109": [8.41, 9.5, 4.39]}}, {"charge": "+2", "unpaired_electrons": 0, "carriers": "on or beside the defect", "lowest_of_the_charges_tried_at_fermi_levels": "below 1.56 eV", "formation_energy_in_r2scan_ev": 0.76, "correction_included_in_hse06_ev": 0.92, "bonds_of_the_added_C": "N at 1.36, N at 1.37, Al at 2.07 Å", "unpaired_electrons_tried_in_either_method": [0, 2], "starts": {"HSE06": 1, "r²SCAN": 29}, "largest_force_ev_per_angstrom": 0.023, "relaxed_positions_of_atoms_that_moved_over_0.15_angstrom": {"Al1": [9.57, 9.57, 6.97], "Al7": [6.82, 9.2, 6.12], "Al13": [9.13, 7.4, 5.19], "Al14": [3.46, 7.3, 6.78], "Al21": [1.4, 7.73, 5.4], "Al28": [9.1, 8.58, 2.28], "Al38": [10.39, 6.83, 0.37], "Al48": [7.64, 1.36, 3.98], "N78": [10.5, 0.53, 6.89], "N83": [7.31, 9.81, 4.28], "N85": [9.52, 9.37, 5.05], "N91": [2.49, 6.04, 5.85], "C109": [8.63, 9.55, 4.04]}}, {"charge": "+1", "unpaired_electrons": 1, "carriers": "on or beside the defect", "lowest_of_the_charges_tried_at_fermi_levels": "above 1.56 eV and below 2.07 eV", "formation_energy_in_r2scan_ev": 1.68, "correction_included_in_hse06_ev": 0.26, "bonds_of_the_added_C": "N at 1.45, N at 1.48, Al at 2.00 Å", "atoms_with_most_spin": [{"atom": "C109", "spin": 0.56}, {"atom": "N83", "spin": 0.11, "from_the_added_atom_angstrom": 1.5, "bonds": "C at 1.48, Al at 1.94, Al at 1.96, Al at 1.96 Å"}], "other_minima": [{"uncorrected_energy_over_this_in_hse06_ev": 0.23, "unpaired_electrons": 1}], "unpaired_electrons_tried_in_either_method": [1], "starts": {"HSE06": 2, "r²SCAN": 20}, "largest_force_ev_per_angstrom": 0.029, "relaxed_positions_of_atoms_that_moved_over_0.15_angstrom": {"Al1": [9.59, 9.62, 6.96], "Al13": [9.16, 7.5, 5.17], "Al14": [3.44, 7.29, 6.78], "Al21": [1.38, 7.75, 5.4], "Al28": [9.11, 8.6, 2.33], "Al38": [10.38, 6.83, 0.38], "Al48": [7.63, 1.28, 3.99], "N78": [10.5, 0.6, 6.93], "N83": [7.26, 9.89, 4.29], "N85": [9.59, 9.38, 5.09], "N91": [2.5, 6.03, 5.85], "C109": [8.68, 9.63, 3.99]}}, {"charge": "0", "unpaired_electrons": 0, "carriers": "on or beside the defect", "lowest_of_the_charges_tried_at_fermi_levels": "above 2.07 eV and below 2.21 eV", "formation_energy_in_r2scan_ev": 3.09, "bonds_of_the_added_C": "N at 1.32, Al at 1.93, Al at 2.05 Å", "other_minima": [{"uncorrected_energy_over_this_in_hse06_ev": 0.78, "unpaired_electrons": 2}], "unpaired_electrons_tried_in_either_method": [0, 2], "starts": {"HSE06": 3, "r²SCAN": 24}, "largest_force_ev_per_angstrom": 0.042, "relaxed_positions_of_atoms_that_moved_over_0.15_angstrom": {"Al8": [10.46, 0.79, 4.92], "Al10": [7.07, 7.56, 0.42], "Al13": [9.05, 7.31, 5.22], "Al14": [3.43, 7.3, 6.78], "Al21": [1.33, 7.74, 5.42], "Al28": [9.22, 8.66, 2.45], "Al38": [10.37, 6.83, 0.39], "N78": [10.53, 0.62, 6.84], "N85": [9.62, 9.06, 5.2], "N87": [0.89, 1.78, 4.17], "N91": [2.49, 6.02, 5.87], "N99": [8.44, 6.3, 0.75], "N105": [7.58, 9.07, 1.5], "C109": [9.94, 9.67, 4.08]}}, {"charge": "−1", "unpaired_electrons": 1, "carriers": "on or beside the defect", "formation_energy_in_r2scan_ev": 4.8, "correction_included_in_hse06_ev": 0.1, "bonds_of_the_added_C": "N at 1.48, Al at 1.90, Al at 1.98 Å", "atoms_with_most_spin": [{"atom": "C109", "spin": 0.65}], "unpaired_electrons_tried_in_either_method": [1, 3], "starts": {"HSE06": 2, "r²SCAN": 30}, "largest_force_ev_per_angstrom": 0.032, "relaxed_positions_of_atoms_that_moved_over_0.15_angstrom": {"Al8": [10.4, 0.84, 4.88], "Al13": [9.1, 7.39, 5.22], "Al28": [9.21, 8.7, 2.45], "Al38": [10.35, 6.83, 0.38], "N78": [10.5, 0.69, 6.84], "N85": [9.94, 9.06, 5.18], "N87": [0.89, 1.8, 4.19], "N99": [8.43, 6.31, 0.74], "N100": [8.94, 1.97, 5.0], "C109": [9.93, 9.82, 3.91]}}, {"charge": "−2", "unpaired_electrons": 0, "carriers": "on or beside the defect", "formation_energy_in_r2scan_ev": 6.31, "correction_included_in_hse06_ev": 0.36, "bonds_of_the_added_C": "N at 1.74, Al at 1.95, Al at 1.97, Al at 2.04 Å", "other_minima": [{"uncorrected_energy_over_this_in_hse06_ev": 0.23, "unpaired_electrons": 0}], "unpaired_electrons_tried_in_either_method": [0, 2], "starts": {"HSE06": 2, "r²SCAN": 30}, "largest_force_ev_per_angstrom": 0.042, "relaxed_positions_of_atoms_that_moved_over_0.15_angstrom": {"Al1": [9.78, 9.84, 7.17], "Al2": [7.94, 9.62, 9.0], "Al7": [7.08, 9.3, 5.95], "Al8": [10.03, 0.41, 4.5], "Al17": [6.22, 9.58, 2.56], "Al20": [0.79, 2.35, 7.44], "Al23": [8.34, 0.3, 1.37], "Al28": [9.08, 8.53, 2.31], "Al30": [8.7, 3.15, 1.92], "Al38": [10.38, 6.82, 0.37], "Al48": [7.55, 1.34, 3.92], "N60": [5.43, 9.72, 7.03], "N64": [3.16, 4.09, 7.89], "N78": [10.52, 0.93, 7.39], "N83": [9.01, 10.14, 3.22], "N85": [10.2, 9.3, 5.51], "N87": [0.76, 1.43, 4.18], "N94": [9.39, 0.82, 10.28], "N103": [6.66, 0.74, 9.46], "N104": [7.59, 1.76, 2.07], "N105": [7.54, 9.1, 1.24], "C109": [7.5, 9.87, 4.03]}}, {"charge": "−3", "unpaired_electrons": 1, "carriers": "on or beside the defect", "lowest_of_the_charges_tried_at_fermi_levels": "above 2.21 eV", "formation_energy_in_r2scan_ev": 7.73, "correction_included_in_hse06_ev": 1.03, "bonds_of_the_added_C": "Al at 1.91, Al at 1.93, Al at 1.95 Å", "atoms_with_most_spin": [{"atom": "C109", "spin": 0.75}], "unpaired_electrons_tried_in_either_method": [1], "starts": {"HSE06": 1, "r²SCAN": 30}, "largest_force_ev_per_angstrom": 0.039, "relaxed_positions_of_atoms_that_moved_over_0.15_angstrom": {"Al1": [9.75, 9.84, 7.09], "Al2": [7.98, 9.65, 8.99], "Al8": [10.12, 0.41, 4.35], "Al17": [6.21, 9.59, 2.6], "Al20": [0.76, 2.33, 7.42], "Al23": [8.58, 0.35, 1.39], "Al28": [9.28, 8.61, 2.27], "Al30": [8.7, 3.13, 1.93], "Al48": [7.51, 1.28, 3.98], "N64": [3.28, 4.12, 7.93], "N72": [10.53, 8.49, 0.86], "N78": [10.51, 0.92, 7.35], "N83": [9.94, 10.26, 2.71], "N85": [10.15, 9.31, 5.41], "N99": [8.42, 6.29, 0.77], "N103": [6.65, 0.75, 9.47], "N104": [7.65, 1.69, 2.13], "C109": [6.96, 9.97, 4.33]}}]}